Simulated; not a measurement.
{"formula": "KNa3Al4Se6", "space_group": "C2/m", "property": "Bader charges", "method": {"name": "r²SCAN+rVV10, with Bader's analysis of the density", "program": "our DFT code", "known_error": "In our tests on over 100 crystals, our DFT code's and VASP's mean charges of an element differed by 0.01 e in the median, and by about 0.3 e at most, in perchlorates, where our DFT code's match a calculation with all the electrons."}, "notes": ["A Bader charge is not an oxidation state: in a salt it's usually smaller, and in an alloy it also counts how the atoms share the space.", "Our own script averages the atoms' charges, and gives any maximum of the density on a bond between two like atoms of a non-metal or metalloid to those atoms.", "The remaining notes are on the crystal's structure and ground state.", "The gap in r²SCAN+rVV10 is typically 20 to 30% too narrow, by our tests."], "caution": "Some of these results are doubtful; see the notes after them.", "structure": {"cell": {"a": 6.882, "b": 11.913, "c": 8.76, "beta": 105.22}, "sites": [["K", "2a", 0, 0, 0], ["Na", "2d", 0, 0.5, 0.5], ["Na", "4h", 0, 0.158, 0.5], ["Al", "8j", 0.0499, 0.3324, 0.1518], ["Se", "4i", 0.2636, 0, 0.7299], ["Se", "8j", 0.2319, 0.323, 0.7273]], "relaxed_in": "r²SCAN+rVV10", "starting_structure": "a calculated one, made by putting other elements into a structure from the Materials Project or the Crystallography Open Database and relaxing it with the learned potential PET-OMat"}, "values": {"mean_charges_e": {"K": 0.82, "Na": 0.86, "Al": null, "Se": -1.57}, "mean_basin_volumes_Å3": {"K": 21.5, "Na": 9.6, "Al": 9.5, "Se": 40.7}, "electrons_outside_the_atoms_per_formula_unit": null}, "ground_state": {"method": "r²SCAN+rVV10", "program": "our DFT code", "energy_above_hull_meV_per_atom": 14, "magnetic_order": "none"}, "notes_on_the_results": {"notes": ["The density has maxima away from the nuclei, whose 1.54 electrons per formula unit belong to no atom.", "Some are so faint that a small change of the density could remove them. Al has +1.89 e with them and about +1.51 without, so its charge is not settled.", "The basins leave out 4% of the cell, where the density is under 0.001 electrons per bohr³ or belongs to no atom."]}, "run_times": {"this_property": ["Our DFT code, r²SCAN+rVV10 single point with Bader charges (14 atoms, 135 k-points): 8 s on 16 vCPUs (AMD EPYC)."]}}